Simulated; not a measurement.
{"formula": "La2Ti2O7", "space_group": "Cmc2_1", "property": "refractive index and optical absorption", "method": {"name": "r²SCAN by independent particles, moved to HSE06's gap, without excitons, local fields, phonons or spin–orbit coupling", "program": "dft", "known_error": "In our tests on 54 crystals with direct gaps over 1.2 eV, it missed the refractive index measured below the gap by 3% on average, while Abbe numbers were about a quarter too high, and absorption near the edge was often only half the measured."}, "notes": ["r²SCAN misplaces the f levels of La, so the transitions from or to them are unreliable.", "The onsets share the error of HSE06's gap. In our tests on 35 oxides of early transition metals to which it gave over 4 eV, HSE06's gap was always wider than the measured one, mostly an edge of absorption, by 1.0 eV on average.", "Coordinates of k are in the reciprocal axes of the conventional cell.", "The remaining notes are on the crystal's structure and ground state.", "A real form can lie above another if it is made at high pressure or temperature. DFT can also misrank two forms, as r²SCAN puts rutile above anatase, and hcp Co above bcc.", "In a wide-gap oxide of Ti, V, Nb, Ta, Mo or W, the gap in r²SCAN is typically 0 to 15% below the measured edge of absorption, by our tests."], "caution": "The crystal's structure or ground state is in some doubt; see the notes after the results.", "structure": {"cell": {"a": 3.907, "b": 25.595, "c": 5.585}, "sites": [["La", "4a", 0, 0.0524, 0], ["La", "4a", 0, 0.2021, 0.4172], ["Ti", "4a", 0, 0.337, 0.4585], ["Ti", "4a", 0, 0.4391, 0.9979], ["O", "4a", 0, 0.0497, 0.5286], ["O", "4a", 0, 0.1535, 1.0008], ["O", "4a", 0, 0.2805, 0.6737], ["O", "4a", 0, 0.2977, 0.1939], ["O", "4a", 0, 0.3829, 0.8103], ["O", "4a", 0, 0.4078, 0.3178], ["O", "4a", 0, 0.4889, 0.7387]], "relaxed_in": "r²SCAN", "starting_structure": "a measured one from the Crystallography Open Database"}, "values": {"refractive_index_at_long_wavelengths": 2.18, "electronic_permittivity": 4.73, "refractive_index_at_589_nm": 2.23, "refractive_index_at_589_nm_by_polarisation": {"along a": 2.24, "along b": 2.21, "along c": 2.24}, "birefringence_at_long_wavelengths": 0.029, "birefringence_at_589_nm": 0.032, "abbe_number": 29, "onset_of_direct_absorption_at_1_per_μm_eV": 4.64, "onset_above_band_gap_eV": 0.19, "onset_of_direct_absorption_at_10_per_μm_eV": 5.16, "direct_absorption_at_589_nm_per_μm": 0, "efficiency_of_an_ideal_solar_cell_0.5_μm_thick_by_direct_absorption_percent": 0.0}, "ground_state": {"method": "r²SCAN", "program": "dft", "energy_above_hull_meV_per_atom": 6, "magnetic_order": "none"}, "notes_on_the_results": {"notes": ["Every transition is moved up by 1.18 eV, which makes the least direct gap 4.62 eV, as in HSE06. The band gap in HSE06 is 4.45 eV, and without phonons nothing is absorbed between the two.", "The transition across r²SCAN's least direct gap, at a point near k = (0, 0.33, 0), is weak: its Kane energy 2|p|²/m is 0.17 eV, as a mean over polarisations (0.51 along a, 0.00 along b and 0.00 along c). The first transition at that point whose mean Kane energy is 1 eV or more lies 0.74 eV higher.", "Some polarisation reaches 1 per μm at 4.62 eV, and at 4.76 eV all of them do, a spread of 0.14 eV. By axis, it is first reached at 4.62 eV along a, 4.76 eV along b and 4.64 eV along c.", "Up to 12 eV, the mean ε₂, smoothed, has peaks of 6.4 at 6.2 eV and 5.6 at 8.7 eV.", "The remaining notes are on the crystal's structure and ground state.", "The crystal lies 6 meV per atom above another structure of this formula, a measured one (COD 1001022) in space group P2_1."]}, "run_times": {"this_property": ["HSE06 single point with band energies (22 atoms, 36 k-points, bands at 2 k-points): 80 s on 16 vCPUs (AMD EPYC).", "r²SCAN single point with independent-particle optics, 2 runs (22 atoms, 80 k-points): 53 s (1 k-point for the optics, 102 empty bands) and 14 min (130 empty bands) on 4 vCPUs.", "Together these used 83 vCPU-minutes."]}}